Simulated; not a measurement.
{"formula": "Rb4CaCl6", "space_group": "R-3c", "property": "refractive index and optical absorption", "method": {"name": "r²SCAN+rVV10 by independent particles, moved to HSE06's gap, without excitons, local fields, phonons or spin–orbit coupling", "program": "dft", "known_error": "In our tests on 54 crystals with direct gaps over 1.2 eV, it missed the refractive index measured below the gap by 3% on average, while Abbe numbers were about a quarter too high, and absorption near the edge was often only half the measured."}, "notes": ["The onsets rest on HSE06's gap, which is too narrow in such halides, and leave out excitons, which lower a real edge and so take back part of that error. In our tests on five, that gap lay from 1.5 eV under the measured edge of absorption to 0.3 above it.", "The remaining notes are on the crystal's structure and ground state.", "The gap of a halide in r²SCAN+rVV10 is typically 25 to 35% too narrow, by our tests."], "structure": {"cell": {"a": 12.448, "c": 15.629}, "sites": [["Rb", "6a", 0, 0, 0.25], ["Rb", "18e", 0.3725, 0, 0.25], ["Ca", "6b", 0, 0, 0], ["Cl", "36f", 0.0284, 0.1908, 0.3987]], "relaxed_in": "r²SCAN+rVV10", "starting_structure": "a calculated one from the Alexandria database"}, "values": {"refractive_index_at_long_wavelengths": 1.59, "electronic_permittivity": 2.53, "refractive_index_at_589_nm": 1.61, "birefringence_at_long_wavelengths": 0.007, "birefringence_at_589_nm": 0.008, "abbe_number": 50, "onset_of_direct_absorption_at_1_per_μm_eV": 6.48, "onset_above_band_gap_eV": 0.03, "onset_of_direct_absorption_at_10_per_μm_eV": 7.32, "direct_absorption_at_589_nm_per_μm": 0, "efficiency_of_an_ideal_solar_cell_0.5_μm_thick_by_direct_absorption_percent": 0.0}, "ground_state": {"method": "r²SCAN+rVV10", "program": "dft", "energy_above_hull_meV_per_atom": 0, "magnetic_order": "none"}, "notes_on_the_results": {"notes": ["Every transition is moved up by 0.79 eV, which makes the least direct gap 6.45 eV, as in HSE06. That is also its band gap.", "The transition across r²SCAN+rVV10's least direct gap, at Γ, is allowed: its Kane energy 2|p|²/m is 3.58 eV, as a mean over polarisations (5.4 across c and 0.00 along c). That is summed over the 2 transitions within about 0.03 eV of the lowest. Another strong transition lies only 0.09 eV higher, and isn't counted.", "Some polarisation reaches 1 per μm at 6.47 eV, and at 6.56 eV all of them do, a spread of 0.10 eV. By axis, it is first reached at 6.47 eV across c and 6.56 eV along c.", "Up to 13 eV, the mean ε₂, smoothed by 0.1 eV, has peaks of 2.6 at 8.5 eV and 4.0 at 10.1 eV."]}, "run_times": {"this_property": ["HSE06 single point with band energies (22 atoms, 3×3×3 k-mesh, bands at 3 k-points): 43 s on 32 vCPUs (Intel Xeon).", "r²SCAN+rVV10 single point with independent-particle optics (22 atoms, 32 k-points, 229 bands, k·p interpolation between the k-points): 95 s on 4 vCPUs (Intel Xeon).", "r²SCAN+rVV10 single point with independent-particle optics (22 atoms, 32 k-points, 1 k-point for the optics, 84 empty bands): 53 s on 4 vCPUs (Intel Xeon).", "Together these used 33 vCPU-minutes."]}}